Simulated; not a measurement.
{"fragment": "CHCHCH", "formula": "C3H3", "covered_by": "Si*, 18 in the cell, or 16.1 a nm²", "face": "CoSi₂(111)", "about": "Part of a network of reactions for the thermal atomic layer deposition of CoSi2 on itself. The slab was cut from the crystal at rev-vdW-DF2's lattice (a = 5.349 Å), and is 10.7 Å thick, with its lowest 50% of atoms held and Si outermost. In rev-vdW-DF2 it had the lowest surface energy of 18 endings of 9 low-index faces that aren't polar, each in its smallest cell, at chemical potentials midway between those of the film's equilibria with its two neighbouring solids. In rev-vdW-DF2's tests of this slab with Cl, CO and an adatom, a finer k-mesh than the energies' moved an energy of adsorption by up to 0.02 eV (1.6%), a wider cell (where the site was the same) by 0.01 eV (1.2%), and more held layers by 0.09 eV (7.5%), where the percentages are of those energies' mean size.", "method": "Plane-wave PAW DFT in our DFT code. rev-vdW-DF2 made the structures and vibrations, from starts that learned potentials proposed, and r²SCAN+rVV10, optB88-vdW and RPBE are single points on those structures. optB88-vdW is close kin to rev-vdW-DF2, so their agreement shows little. RPBE has no dispersion, so it binds large fragments too weakly, to the slab and to each other. A star marks what is adsorbed. Energies are electronic, with no zero-point energy unless they say so. PET-MAD ran with D3 dispersion. The slab is Co36Si72, with its lowest 54 atoms held, in a cell of 1.12 nm² by 30 Å, with a dipole correction. Its k-mesh is 2×2 shifted for structures and 3×3 shifted for energies, which are extrapolated from a Gaussian smearing of 0.2 eV. Each energy had a search for lower electronic states. rev-vdW-DF2's also tested for a magnet, and the other methods have spin only where it found one. In a bond or a structure the slab's atoms are marked (s) and the layer's (l), and z is from the slab's highest atom under the layer alone. Atoms count as bonded within 1.22 times the sum of their covalent radii plus 0.1 Å, and hollows of different stacking aren't told apart. Wavenumbers are with the slab held still, so by the reduced mass the stretch of a bond to one of its atoms is too low, by up to about half where that atom is much the lighter. The layer is held still too, so the stretch of a heavy atom's bond to one of its light atoms can be several times too low. The layer serves as the surface. Its atoms stay near their places in the lowest arrangement found in which all touch the slab, and none of the slab's moves by over about 1.8 Å. Each energy is taken against that layer alone. Whatever the equation names is added to the whole layer. Whether such a layer would form, or last at a process's temperature, isn't tested here.", "the_layer_alone_in_rev-vdW-DF2": {"copies_by_their_bonds": {"Si to 1 Si": 9, "Si to 1 Co and 3 Si": 9}, "contacts_of_bonding_length_between_copies": {"Si–Si": 27}}, "known_errors": ["Against 9 binding energies of H, O and small molecules on Ru, Rh and Ir, derived from measurements, the mean absolute error was 0.33 eV (29% of the mean size) in rev-vdW-DF2, 0.49 (43%) in r²SCAN+rVV10, 0.33 (29%) in optB88-vdW and 0.29 (25%) in RPBE. In rev-vdW-DF2, all of them were too strong. RPBE's error is mostly that of NH₃ and two alkanes, which it binds too weakly or not at all. In rev-vdW-DF2, 7 differences between them of over 0.2 eV (0.61 on average) were 25% off, and 100% had the right sign. So rev-vdW-DF2 missed our pass mark (0.2 eV and 25%, with differences under 50% off and 85% right in sign). Trends between faces are barely tested. No measured case had a halogen, a precursor or a large ligand, or was on Mo or a compound.", "That check is of clean faces. Among spectators only two values were checked, water's binding among O on Ru and CO's barrier to burning among O on Rh (with 0.44 of a layer, against the measured 0.5), and the mean absolute error was 0.18 eV (20% of the mean size) in rev-vdW-DF2, 0.33 (37%) in r²SCAN+rVV10, 0.18 (21%) in optB88-vdW and 0.27 (30%) in RPBE. These are too few for a pass.", "A lower arrangement may exist. A fragment that is no step's reactant has seldom had such a start.", "Of 161 random states and tops on covered faces, a search twice as long from another seed found one lower by over 0.1 eV for 29 (18%), by 1.12 eV at most, and only a higher one for 25. It found one for 1 of the 2 that had none.", "In 14 random cases with no spin in the narrower cells, VASP's r²SCAN+rVV10 gave the saddles' heights over their two ends within 0.008 eV of this program's on average (1.0% of their mean size), and 0.04 eV at worst."], "search": "The learned potential PET-MAD relaxed 112 starts, and then 64 changes to the lowest. Another learned potential relaxed the lowest again, with more starts. DFT relaxed 4 of the proposed structures.", "reaction": "3 CH4(g) → CHCHCH* + 4.5 H2(g)", "its_energy_eV": {"covered": {"rev-vdW-DF2": 3.78, "r²SCAN+rVV10": 3.97, "optB88-vdW": 3.66, "RPBE": 4.53, "range": "0.87 eV, 22% of their mean size (0.31 eV without RPBE)", "signs": "agree"}, "clean": {"rev-vdW-DF2": 3.2, "r²SCAN+rVV10": 3.42, "optB88-vdW": 3.22, "RPBE": 4.14}}, "rise_from_the_clean_face_eV": {"rev-vdW-DF2": 0.57, "r²SCAN+rVV10": 0.54, "optB88-vdW": 0.43, "RPBE": 0.39, "range": "0.18 eV, 37% of their mean size (0.14 eV without RPBE)", "signs": "agree"}, "in_rev-vdW-DF2": {"bonded": "C to 1 Si (×2)", "bonded_on_the_clean_face": "C to 1 Co and 1 Si (×2)", "bonds_to_the_slab_Å": {"C1–Si(l)": [1.84], "C5–Si(l)": [1.84]}, "own_bonds_Å": {"C1–H2": 1.1, "C1–C3": 1.4, "C3–H4": 1.1, "C3–C5": 1.4, "C5–H6": 1.1}, "bader_charge_e": -1.5, "bader_charges_e": {"C1": -0.81, "H2": 0.04, "C3": 0.01, "H4": 0.03, "C5": -0.81, "H6": 0.04}, "work_function_eV": {"the_layer_alone": 5.13, "with_it": 4.76}, "moment_of_the_cell_μB": 0.53, "structure_Å": "C1 0.00 0.00 4.37; H2 -0.38 -0.74 5.09; C3 0.67 1.10 4.93; H4 0.73 1.07 6.03; C5 1.28 2.23 4.37; H6 1.73 2.92 5.09; Si(l) -0.30 -0.39 2.60; Si(l) 1.48 2.68 2.60"}, "run_times": ["a search for a fragment's layers with the learned potential PET-MAD (134 atoms): 4,875 s on 16 vCPUs (AMD EPYC).", "anneals by molecular dynamics, and relaxations with a learned potential, and not DFT (126 atoms): 145 s on one shared H100.", "relaxations with a learned potential, and not DFT, 2 runs (126 to 132 atoms): 2 to 18 s each on one shared H100.", "rev-vdW-DF2 relaxation of a slab in our DFT code, 7 runs (126 to 132 atoms): 48 to 184 s each on 16 vCPUs (AMD EPYC, Intel Xeon).", "rev-vdW-DF2 single point on a slab in our DFT code, with a search for lower electronic states, 5 runs (126 to 132 atoms): 33 to 1,954 s each on 16 vCPUs (AMD EPYC, Intel Xeon).", "a search for a fragment's poses with the learned potential PET-MAD (132 atoms): 925 s on 16 vCPUs (AMD EPYC).", "r²SCAN+rVV10 single point on a slab in our DFT code, with a search for lower electronic states (126 atoms): 220 s on 16 vCPUs (AMD EPYC).", "optB88-vdW single point on a slab in our DFT code, with a search for lower electronic states (126 atoms): 64 s on 16 vCPUs (AMD EPYC).", "RPBE single point on a slab in our DFT code, with a search for lower electronic states (126 atoms): 60 s on 16 vCPUs (AMD EPYC).", "rev-vdW-DF2 force constants of an adsorbate by finite differences in our DFT code (132 atoms): 1,615 s on 16 vCPUs (Intel Xeon).", "r²SCAN+rVV10 single point on a slab in our DFT code, with a search for lower electronic states (132 atoms): 443 s on 32 vCPUs (Intel Xeon).", "optB88-vdW single point on a slab in our DFT code, with a search for lower electronic states (132 atoms): 713 s on 32 vCPUs (Intel Xeon).", "RPBE single point on a slab in our DFT code, with a search for lower electronic states (132 atoms): 298 s on 32 vCPUs (Intel Xeon)."]}